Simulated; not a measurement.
{"formula": "BaPdF4", "space_group": "I4/mcm", "property": "core-level binding energy in X-ray photoemission", "of": {"line": "Ba 3d5/2"}, "method": {"name": "HSE06 without the valence electrons' spin–orbit coupling, with a core electron taken out of one atom in a supercell of 48 atoms, and the valence electrons relaxed (ΔSCF)", "program": "dft", "known_error": "In our tests without moments, this calculation in HSE06 put 15 measured lines of elements past Ti too low by 0.4 to 2.8 eV, and in our runs it put the 3d lines of Ba and Cs about 5 eV below estimates that add r²SCAN's shift to the metal's measured line, so only differences between one element's crystals should be set against measurements."}, "notes": ["The hole leaves the supercell charged. The DFT code adds 0.82 eV for its periodic images, with the electrons' permittivity of 2.6 to 2.7 that it gives in r²SCAN.", "Counted from the valence band's top, an energy tells as much of that top as of the atom's charge, and a spectrum that is counted from the Fermi level would lie higher.", "The energies are the calculation's own, with no measured line to set their scale. In the supercell, the DFT code's search for a lower state of the electrons was off. Satellites, vibrations and surfaces are left out.", "The remaining notes are on the crystal's structure and ground state.", "In our tests on compounds of Rh, Ir, Pd, Pt or Au with oxygen or a halogen, the gap in r²SCAN was typically 30 to 50% narrower than HSE06's, which may itself be too wide."], "values": {"binding_energy_from_the_valence_band_top_eV": 773.89, "counted_from": "the valence band's top"}, "structure": {"cell": {"a": 6.181, "c": 10.881}, "sites": [["Ba", "4a", 0, 0, 0.25], ["Pd", "4d", 0, 0.5, 0], ["F", "16l", 0.1611, 0.6611, 0.128]], "relaxed_in": "r²SCAN", "starting_structure": "a calculated one from the Materials Project"}, "ground_state": {"method": "r²SCAN", "program": "dft", "energy_above_hull_meV_per_atom": 0, "magnetic_order": "none"}, "notes_on_the_results": {"notes": ["The same calculation in plain r²SCAN gives 777.84 eV. Part of that difference is the core's own, and alike in all of the element's crystals."]}, "run_times": {"this_property": ["HSE06 single point (12 atoms, 32 k-points): 8 s on 16 vCPUs (AMD EPYC).", "r²SCAN DFPT permittivity and Born charges with their ground state (12 atoms, 5×5×5 k-mesh, 5×5×5 k-mesh for the density and further k-points of its own for the field's response): 13 s on 16 vCPUs (AMD EPYC).", "pydefect, image-charge correction: 2 s on 4 vCPUs (Intel Xeon).", "HSE06 ΔSCF core-level binding energy from a ground state and a spin-polarised core-hole run (48 atoms, 8 k-points): 14 min on 16 vCPUs (AMD EPYC).", "r²SCAN single point (12 atoms, 32 k-points): 6 s on 4 vCPUs (Intel Xeon).", "r²SCAN ΔSCF core-level binding energy from a ground state and a spin-polarised core-hole run (48 atoms, 8 k-points): 52 s on 16 vCPUs (AMD EPYC).", "Together these used 3.9 vCPU-hours."]}}